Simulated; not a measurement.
{"formula": "MgIr3B", "space_group": "P-62m", "property": "orbital make-up of the electronic states", "method": {"name": "r²SCAN, with Löwdin's projections of the states", "program": "our DFT code", "known_error": "In our tests on 61 crystals, our DFT code and VASP agreed within 0.05 eV on a centre and 1 point on a share nine times in ten, but another choice of orbitals often changes a share by 10 to 60% of itself, and typically moves a centre by 0.1 eV, or by 0.3 for an early metal's d and 0.7 for a metal's p."}, "notes": ["Our DFT code projects the states on free atoms' orbitals, made orthogonal by Löwdin's method, and our own script averages over energy, so counts and shares are approximate.", "A shell's centre is the mean energy of the middle 80% of its filled states, over all its element's atoms, and its marks are the means around their 10% and 90% points. Its count includes its share of the bonds, so a formally empty shell has one too.", "Energies are from the Fermi level, and states are counted down to −12 eV, or −17 for B 2p. A shell may have gaps between its marks, so its centre is a mean and needn't be a level. Weight in a distant band can pull a mark far out, and the centre too.", "Densities of states are of both spins, and are converged to about 5%, except beside narrow peaks and in dips. Those at the Fermi level are averaged over about 0.1 eV, so beside a steep edge they take in its tail.", "The rest of the states lies in shells that aren't named, such as most elements' outer s, or in no orbital, as between the atoms. Most metals' empty p shells aren't projected on, so their neighbours' counts and shares take in part of that weight.", "These states are calculated without spin–orbit coupling, which would split Ir 5d."], "values": {"filled_shells": {"Ir 5d": {"electrons_per_atom": 8.0, "centre_eV": -3.47, "lower_mark_eV": -6.4, "upper_mark_eV": -1.0}, "B 2p": {"electrons_per_atom": 2.7, "centre_eV": -5.29, "lower_mark_eV": -8.0, "upper_mark_eV": -1.5}}, "states_at_the_fermi_level_per_eV_per_atom": 0.55, "mean_states_per_eV_per_atom_in_ranges_from_the_fermi_level": {"−1.5 to 0 eV": 0.73, "−0.3 to 0 eV": 0.48, "0 to 0.3 eV": 0.64, "0 to 1.5 eV": 0.43}, "shares_at_the_fermi_level_percent": {"Ir 5d": 85, "B 2p": 4, "the rest": 11}, "states_at_the_fermi_level_per_eV_per_atom_of_its_element": {"Ir 5d": 0.78, "B 2p": 0.12}}, "structure": {"cell": {"a": 9.055, "c": 2.826}, "sites": [["Mg", "3f", 0.3706, 0, 0], ["Ir", "3f", 0.821, 0, 0], ["Ir", "6k", 0.1661, 0.6894, 0.5], ["B", "1b", 0, 0, 0.5], ["B", "2c", "1/3", "2/3", 0]], "relaxed_in": "r²SCAN", "starting_structure": "a calculated one, made by putting other elements into a structure from the Materials Project or the Crystallography Open Database and relaxing it with the learned potential PET-OMat"}, "ground_state": {"method": "r²SCAN", "program": "our DFT code", "energy_above_hull_meV_per_atom": 10, "magnetic_order": "none"}, "notes_on_the_results": {"notes": ["Within 1.5 eV of the Fermi level the density of states, per eV and atom and averaged over about 0.1 eV, is highest (1.39) at the lower end of that range. Within 1.5 eV of the Fermi level it is lowest (0.29) at the upper end of that range."]}, "run_times": {"this_property": ["Our DFT code, r²SCAN single point with density of states (15 atoms, 325 k-points, 1,863-point k-mesh for the density of states): 37 s on 16 vCPUs (AMD EPYC)."]}}